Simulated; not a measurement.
{"formula": "KBaAmO4", "space_group": "I4mm", "property": "effective masses", "method": {"name": "r²SCAN without spin–orbit coupling or phonons, as the bare bands' conductivity masses, averaged over each edge's carriers at 300 K", "program": "The DFT code and BoltzTraP2 26.3.1"}, "notes": ["A carrier's mass is the harmonic mean over directions.", "The distance to the next band is the least at one k-point, among the states within 0.1 eV of the edge.", "The masses are averaged over magnetic domains.", "The moments are held in their order, which a real crystal may have lost at 300 K. Another order, even of nearly the same energy, can halve or double a heavy mass.", "Values are capped at 50 mₑ. A heavier mass is only rough, and the interpolation's noise can make it far too light.", "In reality an actinide's 5f bands are much changed by spin–orbit coupling and by correlation, which are left out, so the figures for any edge that is made of them are only a rough guide.", "The remaining notes are on the crystal's structure and ground state.", "Nearly all the compounds of Am from which the hull is built are copies of like elements' compounds, so a missing competing phase is likelier than usual.", "A partly filled 5f shell has several states in r²SCAN, and a calculation can end in one that is up to 0.1 eV per atom above the lowest, with another gap and another ranking of the magnetic orders. In our tests against measurement, r²SCAN bound trivalent americium too weakly, by about 0.8 eV for each Am atom, and tetravalent by 0.4. So it can make americium divalent where it really isn't.", "r²SCAN puts the filled 5f levels of americium too high and the empty ones too low, so the real gap may be much wider than r²SCAN's, as it was by 1.5 to 2 eV in our tests of three dioxides.", "With spin–orbit coupling a gap in r²SCAN is usually too narrow, so it needn't be nearer the real one than the gap without.", "r²SCAN can choose the wrong magnetic order, or give one to a crystal that really has none."], "caution": "Some of these results are doubtful; see the notes after them.", "structure": {"cell": {"a": 4.337, "c": 13.181}, "sites": [["K", "2a", 0, 0, 0], ["Ba", "2a", 0, 0, 0.2938], ["Am", "2a", 0, 0, 0.6428], ["O", "2a", 0, 0, 0.4901], ["O", "2a", 0, 0, 0.7981], ["O", "4b", 0, 0.5, 0.153]], "relaxed_in": "r²SCAN", "starting_structure": "a guess, made by putting other elements into another crystal's structure, with its cell estimated from like compounds, by learned potentials and a fit to DFT's volumes"}, "values": {"electron_mass_mₑ": 6.5, "electron_masses_by_direction_mₑ": {"in the ab plane": 4.5, "along c": "over 50"}, "electron_density_of_states_mass_mₑ": 20, "effective_density_of_conduction_states_at_300_K_per_cm3": 2.2e+21, "distance_to_the_next_conduction_band_of_its_spin_eV": 0.0, "hole_mass_mₑ": 7.5, "hole_masses_by_direction_mₑ": {"in the ab plane": 6.8, "along c": 9.4}, "hole_density_of_states_mass_mₑ": 6.4, "effective_density_of_valence_states_at_300_K_per_cm3": 4e+20, "distance_to_the_next_valence_band_of_its_spin_eV": 0.01}, "ground_state": {"method": "r²SCAN", "program": "dft", "energy_above_hull_meV_per_atom": 0, "magnetic_order": "antiferromagnetic"}, "notes_on_the_results": {"notes": ["Electrons: 4.50 mₑ in the ab plane and 60 along c, with a harmonic mean of 6.51. Their density-of-states mass, with all bands and valleys, is 19.6 mₑ. At the edge's own wavevector, the next band of its spin lies 0.15 eV higher. Among the states within 0.1 eV of the edge, that vertical distance falls to zero.", "The gap of these bands, 1.30 eV, is well under HSE06's, 3.10, so their edges may be other states than the real ones, or have other shapes.", "The magnetic cell is twice as large as the crystal's primitive cell. That folds the bands, so the next band can be the same one, brought from another wavevector.", "The remaining notes are on the crystal's structure and ground state.", "One compound that might be among its lowest competing phases, Ba₁₇Am₁₁O₄₂ (structure by analogy, space group P-1, with 70 atoms in its primitive cell), went uncalculated, so the energy above the hull may be too low.", "The ground state's moments on americium are the spins alone, without the orbital moments that spin–orbit coupling brings. The real moments on americium, and their order, may be quite different, or they may vanish."], "on_the_method": {"known_error": "We have no test on magnets or on bands as narrow as its electrons' and holes', whose masses depend strongly on the functional, and whose real carriers often hop as small polarons."}}, "run_times": {"this_property": ["r²SCAN single point with band energies, 7 runs (14 atoms, 144 k-points, spin-polarised): from 29 s (bands at 42 k-points) to 2.1 min (bands at 320 k-points) on 16 vCPUs, summing to 9.5 min.", "BoltzTraP2, band interpolation and Boltzmann transport (14 atoms, 12 bands, 539 irreducible k-points): 25 s on 4 vCPUs (AMD EPYC).", "Together these used 2.6 vCPU-hours."]}}